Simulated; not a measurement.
{"material": "amorphous Zr₆₂Nb₃₁Zn₇ oxide", "family": "optical oxide films and glasses", "design": {"base": "Zr", "second": "Zn", "second_percent": 7, "third": "Nb", "third_percent": 31, "fourth": null, "fourth_percent": 0}, "nominal_atomic_percent": {"Nb": 10.05, "O": 67.59, "Zn": 2.27, "Zr": 20.1}, "method": "One cell of this glass, which learned potentials quenched from the melt and DFT then relaxed. One cell's values scatter about the glass's. Springs kept the hot anions from pairing. So fast a quench leaves more disorder than a real glass has, and the composition may really crystallise or unmix. VASP then calculated the cells in r²SCAN+rVV10 at one k-point, without spin. A cell counts as relaxed if no force is over 0.15 eV/Å. A learned potential proposes how the ions follow a strain or a field, and directions in which it slides are pinned. That can leave one cell's modulus a fifth too high. The moduli are Voigt's averages, an upper bound. Neighbours are counted within 1.32 times the cation's usual distance to its three nearest anions, and their means are over the cations. The mean bond length averages each kind of bond's median. The formation energy is from the elements' crystals and molecules, whose runs had their own cutoff and k-meshes, with no correction. The electrons' responses are plain r²SCAN's. The spectrum is of independent electrons on a finer mesh, with the empty bands raised by HSE06's shift. Tauc's line is fitted where α is 30,000 to 200,000 per cm, and no gap is given where it ends well below the cells' lowest transitions. The index is at 633 nm, from ε∞ in a finite field, with that spectrum's dispersion.", "check_against_measurements": {"summary": "Against measurements on dense films and bulk glasses of oxides and oxynitrides, this method's mean error, and its root-mean-square error in a change, were: density 1% low and 5% (45 cases); Young's modulus 18% low and 21% (29 cases); index 1% high and 3% (34 cases); dielectric constant κ 3% low and 37% (76 cases); Tauc gap 13% low and 23% (31 cases, and 1 with no value). Over amorphous materials of all sorts, they were 1% high and 2% for 50 bond lengths, and 1% high and 13% for 53 coordination numbers. No formation energy or thermal conductivity was compared.", "properties": {"density": {"bar": "met", "least_change_taken_as_resolved": "12%"}, "Young's modulus": {"bar": "missed, with an error in a change of 21% (23% among films), against a bar of 11% and 64% for predicting no change", "least_change_taken_as_resolved": "26%"}, "refractive index": {"bar": "missed, with an error in a change of 4.1% among films, against a bar of 3.5% and 19% for predicting no change", "least_change_taken_as_resolved": "7%"}, "dielectric constant κ": {"bar": "missed, with an error in a change of 37% (45% among films), against a bar of 15% and 90% for predicting no change", "least_change_taken_as_resolved": "57%"}, "Tauc gap": {"bar": "missed, with an error in a change of 23%, against a bar of 9% and 39% for predicting no change", "least_change_taken_as_resolved": "26%"}, "mean bond length": {"bar": "missed, with an error in a change of 2.7% among films, against a bar of 2% and 22% for predicting no change", "least_change_taken_as_resolved": "4%"}, "mean coordination number": {"bar": "missed, with an error in a change of 13% (15% among films), against a bar of 10% and 69% for predicting no change", "least_change_taken_as_resolved": "17%"}}}, "known_limit": "In the comparison with measurements, five of nine films with much La or Zr had a calculated κ of 1.6 to 1.8 times the measured one, though two of LaLuO₃ had a third too little. So a rise in κ that comes from adding either may not be real.", "atoms_in_the_cell": {"Nb": 10, "O": 67, "Zn": 2, "Zr": 20}, "density_g_per_cm3": 5.264, "youngs_modulus_gpa": 120.647, "mean_coordination": 6.25, "mean_bond_length_angstrom": 2.079, "formation_energy_ev_per_atom": -3.284, "bulk_modulus_gpa": 92.721, "shear_modulus_gpa": 47.013, "failures": [], "structure_from_the_learned_potential": {"cubic_cell_side_angstrom": 10.804, "positions_angstrom": {"Nb": [[6.048, 6.051, 5.644], [2.521, 5.213, 5.96], [2.569, 1.361, 10.04], [4.53, 2.423, 7.499], [10.259, 10.655, 6.238], [1.987, 6.795, 2.419], [5.087, 8.379, 7.435], [8.842, 8.237, 10.648], [6.509, 5.788, 2.579], [9.064, 10.716, 2.799]], "O": [[9.639, 4.059, 3.967], [5.771, 9.675, 0.84], [2.298, 4.094, 4.096], [3.315, 9.1, 7.68], [3.643, 10.071, 2.271], [0.608, 1.604, 9.754], [9.266, 0.681, 1.065], [6.889, 7.9, 6.103], [3.942, 0.092, 10.259], [4.463, 7.876, 5.735], [8.102, 9.056, 3.818], [3.566, 2.856, 9.209], [1.048, 0.784, 5.434], [9.261, 8.945, 1.621], [10.059, 1.034, 7.56], [2.219, 8.893, 10.023], [2.602, 3.55, 6.848], [2.409, 2.828, 0.536], [0.152, 6.28, 2.729], [1.463, 0.363, 0.944], [1.149, 4.082, 9.077], [1.353, 8.564, 2.018], [7.82, 5.575, 6.787], [5.551, 10.038, 4.108], [2.253, 1.094, 8.053], [3.811, 7.545, 1.927], [2.474, 5.21, 1.413], [5.796, 7.069, 3.82], [5.042, 4.621, 2.409], [4.159, 1.132, 6.169], [7.857, 7.168, 9.204], [5.727, 1.433, 8.491], [8.397, 6.392, 2.776], [8.838, 9.401, 6.766], [6.107, 9.963, 7.314], [5.367, 8.584, 9.447], [5.526, 6.475, 7.754], [9.487, 6.336, 0.317], [9.548, 3.991, 7.94], [2.53, 6.411, 7.444], [4.377, 5.255, 5.415], [4.802, 2.174, 1.936], [10.661, 1.145, 3.001], [2.695, 9.666, 4.628], [0.434, 3.509, 2.179], [3.87, 6.702, 10.107], [8.802, 0.444, 5.028], [7.387, 0.69, 2.93], [1.23, 6.343, 9.986], [7.58, 4.14, 1.803], [10.629, 9.626, 3.904], [6.523, 1.317, 0.283], [2.583, 6.914, 4.123], [0.794, 9.402, 7.031], [2.369, 1.714, 3.236], [7.067, 4.379, 9.798], [9.461, 6.97, 5.367], [4.774, 4.493, 10.628], [5.813, 3.659, 7.045], [10.764, 3.072, 5.969], [7.924, 9.717, 9.941], [6.458, 6.718, 0.892], [10.397, 8.683, 9.794], [0.71, 5.496, 5.682], [9.839, 3.72, 0.139], [10.396, 6.726, 7.978], [6.954, 4.97, 4.482]], "Zn": [[0.751, 9.458, 0.351], [7.529, 3.984, 7.997]], "Zr": [[10.783, 1.98, 0.872], [3.242, 3.433, 2.394], [8.629, 7.465, 7.294], [9.627, 4.851, 5.789], [9.701, 7.76, 3.574], [5.521, 0.307, 2.172], [0.677, 2.592, 7.796], [6.161, 10.625, 9.719], [2.63, 10.584, 6.443], [4.196, 8.51, 3.776], [2.779, 4.9, 10.186], [1.686, 10.605, 3.078], [3.967, 8.685, 0.216], [7.199, 9.929, 5.353], [1.444, 7.824, 8.453], [10.292, 5.231, 9.521], [5.897, 6.142, 9.823], [9.577, 4.832, 1.938], [0.663, 2.774, 4.112], [6.211, 3.273, 0.605]]}}, "structure_relaxed_by_dft": {"cubic_cell_side_angstrom": 10.767, "positions_angstrom": {"Nb": [[5.995, 5.963, 5.715], [2.445, 5.252, 5.873], [2.568, 1.374, 9.976], [4.495, 2.472, 7.41], [10.258, 10.603, 6.174], [1.983, 6.718, 2.445], [5.109, 8.349, 7.42], [8.82, 8.24, 10.618], [6.527, 5.764, 2.615], [9.012, 10.707, 2.832]], "O": [[9.581, 3.989, 3.854], [5.78, 9.621, 0.831], [2.262, 4.15, 4.004], [3.329, 9.082, 7.646], [3.625, 10.003, 2.245], [0.623, 1.606, 9.69], [9.17, 0.721, 1.087], [6.824, 7.874, 6.135], [3.951, 0.119, 10.246], [4.406, 7.751, 5.764], [8.081, 9.028, 3.823], [3.518, 2.919, 9.095], [1.091, 0.815, 5.411], [9.27, 8.956, 1.645], [10.062, 0.993, 7.527], [2.233, 8.893, 10.01], [2.526, 3.526, 6.71], [2.455, 2.829, 0.493], [0.158, 6.218, 2.748], [1.449, 0.372, 0.941], [1.136, 4.096, 8.99], [1.308, 8.499, 2.086], [7.774, 5.563, 6.856], [5.508, 9.959, 4.103], [2.29, 1.108, 8.001], [3.78, 7.486, 1.972], [2.471, 5.196, 1.378], [5.773, 6.996, 3.861], [5.06, 4.585, 2.421], [4.171, 1.169, 6.084], [7.841, 7.168, 9.185], [5.649, 1.476, 8.443], [8.392, 6.397, 2.745], [8.818, 9.367, 6.689], [6.098, 9.969, 7.283], [5.351, 8.567, 9.404], [5.489, 6.429, 7.764], [9.473, 6.344, 0.303], [9.506, 3.962, 7.904], [2.488, 6.375, 7.402], [4.367, 5.148, 5.394], [4.792, 2.148, 1.92], [10.634, 1.141, 2.994], [2.696, 9.616, 4.62], [0.47, 3.477, 2.122], [3.872, 6.698, 10.095], [8.765, 0.49, 5.01], [7.32, 0.678, 2.991], [1.232, 6.34, 9.955], [7.574, 4.129, 1.821], [10.586, 9.629, 3.986], [6.503, 1.311, 0.272], [2.529, 6.842, 4.189], [0.815, 9.369, 6.988], [2.389, 1.716, 3.228], [7.089, 4.388, 9.817], [9.411, 6.893, 5.333], [4.771, 4.473, 10.596], [5.83, 3.699, 6.994], [10.54, 2.979, 5.892], [7.915, 9.715, 9.895], [6.421, 6.709, 0.94], [10.376, 8.669, 9.759], [0.617, 5.326, 5.68], [9.819, 3.718, 0.101], [10.388, 6.747, 7.946], [7.075, 4.969, 4.548]], "Zn": [[0.757, 9.402, 0.393], [7.516, 3.922, 8.031]], "Zr": [[10.719, 1.952, 0.841], [3.246, 3.424, 2.367], [8.622, 7.442, 7.252], [9.405, 4.757, 5.677], [9.698, 7.749, 3.557], [5.476, 0.282, 2.168], [0.649, 2.614, 7.7], [6.143, 10.618, 9.657], [2.659, 10.57, 6.417], [4.185, 8.429, 3.816], [2.779, 4.884, 10.107], [1.695, 10.584, 3.083], [3.968, 8.656, 0.252], [7.171, 9.951, 5.337], [1.454, 7.821, 8.434], [10.256, 5.235, 9.455], [5.909, 6.128, 9.825], [9.566, 4.811, 1.888], [0.659, 2.795, 4.087], [6.196, 3.257, 0.632]]}}, "run_times": ["melt and quench on the learned potential PET-MAD-S 1.6 (with VASP's single points, to correct its pressure), 6 runs (99 to 101 atoms): 3,876 to 4,420 s each on 4 vCPUs (Intel Xeon).", "r²SCAN+rVV10 relaxation in VASP, 6 runs (99 to 101 atoms): 805 to 2,054 s each on 16 vCPUs (AMD EPYC, Intel Xeon).", "r²SCAN response to a field in VASP, 4 runs (99 to 101 atoms): 2,154 to 3,118 s each on 16 vCPUs (AMD EPYC).", "r²SCAN+rVV10 force constants in VASP, 4 runs (99 to 101 atoms): 736 to 1,153 s each on 16 vCPUs (AMD EPYC, Intel Xeon).", "r²SCAN+rVV10 elastic constants in VASP, 5 runs (99 to 101 atoms): 1,591 to 2,805 s each on 16 vCPUs (AMD EPYC, Intel Xeon).", "HSE06 levels in VASP, 4 runs (99 to 101 atoms): 167 to 320 s each on 16 vCPUs (AMD EPYC).", "r²SCAN optical spectrum in VASP, 4 runs (99 to 101 atoms): 856 to 1,128 s each on 16 vCPUs (AMD EPYC).", "r²SCAN+rVV10 elastic constants in VASP, with no result: 2,356 s on 16 vCPUs (AMD EPYC)."]}